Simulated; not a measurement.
{"formula": "Be2GeSiAs4", "space_group": "I-4", "property": "point defect", "of": {"defect": "Ce on Ge's site"}, "method": {"name": "r²SCAN supercell at one k-point, searched from several starting structures in PBEsol, corrected for its size, and set against HSE06's band edges", "program": "VASP 6.6.1, with our DFT code for the band edges and the permittivity, and pydefect 0.10.1 for the correction", "known_error": "Levels of a 4f shell weren't checked against measurement, but in r²SCAN Eu's lay 1.1 and 2.9 eV nearer the valence band, in two crystals, than an empirical model of spectra puts them; formation energies were 0.5 eV off for Schottky and Frenkel pairs, nearly all in halides, and a like calculation of neutral oxygen vacancies was 0.8 eV off."}, "notes": ["Charges from +2 to −4 were calculated, in a supercell of 48 atoms whose images lie 10.0 Å apart. There, at one mean-value k-point, away from Γ, VASP relaxed 28 defect structures with PBEsol, and then, with r²SCAN, the best at each charge that the defect held. A relaxation stops, often at its first step in the second functional, once it is predicted to gain under 4 meV more in the first or 8 meV in the second, and that gain is counted. One that runs out of steps may have up to 50 meV left. The size correction (after Kumagai and Oba) uses a static permittivity of 11.3 to 11.6 by axis.", "Where Ce has a partly filled d or f shell, its levels are less sure, since r²SCAN misplaces such a shell. Spin–orbit coupling is left out, though it is strong in the f shell of Ce."], "caution": "Some of these results are doubtful; see the notes after them.", "values": {"host_band_gap_eV": 1.26, "stable_charges": [0, -1], "transition_levels": [{"charges": "0/-1", "above_valence_band_eV": 0.69, "below_conduction_band_eV": 0.57}], "formation_energy_with_fermi_level_at_valence_band_top_eV": {"+2": 3.66, "+1": 3.19, "0": 3.13, "-1": 3.82, "-2": 5.82}, "formation_energy_with_fermi_level_in_mid_gap_eV": 3.13, "growth_for_these_energies": {"favours_the_defect": "most", "chemical_potentials_from_elements_at_0_K_eV": {"Ce": -3.23, "Ge": -0.26}, "in_equilibrium_with": ["solid BeGeAs₂ from the Materials Project", "solid BeAs₂ (structure by analogy)", "solid CeAs from the Materials Project", "solid CeBe₃As₃ (structure by analogy)"]}, "unpaired_electrons": {"0": 0, "-1": 1}, "capture_of_a_carrier": {"charge_before": -1, "captures": "hole", "zero_phonon_line_eV": 0.69, "relaxation_energy_eV": 0.07, "mean_phonon_energy_meV": null, "huang_rhys_factor": null, "classical_barrier_to_nonradiative_capture_eV": null, "emission_peak_if_radiative_eV": 0.62, "emission_width_at_300_K_eV": 0.14}}, "structure": {"cell": {"a": 5.367, "c": 10.745}, "sites": [["Be", "2a", 0, 0, 0], ["Be", "2c", 0, 0.5, 0.25], ["Ge", "2b", 0, 0, 0.5], ["Si", "2d", 0, 0.5, 0.75], ["As", "8g", 0.2274, 0.2441, 0.1273]], "relaxed_in": "r²SCAN", "starting_structure": "a calculated one from the Open Quantum Materials Database"}, "ground_state": {"method": "r²SCAN", "program": "our DFT code", "energy_above_hull_meV_per_atom": 0, "magnetic_order": "none"}, "notes_on_the_results": {"notes": ["Aligned by the mean electrostatic potential, HSE06's valence-band top lies 0.21 eV below r²SCAN's, and its conduction-band bottom 0.17 eV above r²SCAN's, whose gap is 0.87 eV with the supercell's settings. Unless it is said below, a deep level stays put while those edges move, so its depth changes by that edge's shift.", "No positive state was found to be stable in the gap (though the crossing (+1/0) lies only 0.05 eV inside the valence band).", "At a charge of 0, it has 4 As at 2.68 to 3.10 Å, 2 Be at 3.11 to 3.17 Å and 1 Si at 3.22 Å, where Ge had 4 As at 2.43 Å, and lies 1.0 Å off the site. At a charge of −1, with one unpaired electron and 94% of the atoms' spin on one Ce, it has 4 As at 2.72 to 3.05 Å, 2 Be at 3.18 to 3.24 Å and 1 Si at 3.27 Å, where Ge had 4 As at 2.43 Å, and lies 0.8 Å off the site.", "At a charge of +2 it or the atoms near it can rearrange, but the best such structure that was found misses being stable by 0.53 eV where it comes nearest: it has 4 As at 2.72 to 2.90 Å, where Ge had 4 As at 2.43 Å, and lies 0.8 Å off the site.", "At a charge of −1 the defect can capture a hole from the valence-band top, which frees 0.69 eV. The atoms then move, by 1.8 amu^½ Å in mass-weighted distance, and give 0.07 eV to phonons, so the emission peaks at 0.62 eV. They relax too little within the cell for the phonons' energy to be told from noise, but by a classical estimate the band is 0.14 eV wide at half its height at 300 K. As it came, that energy is 36 meV, for a Huang–Rhys factor of 2.0, which is only for information. The two states' parabolas cross 1.3 eV up, which is the classical barrier to capture without light. Any error in HSE06's gap passes into these energies. This isn't the light of a transition within Ce's own d or f shells, which wasn't calculated. With so little relaxation the barrier can't be told from noise either. In our tests in GaN, this method's emission peaks were 0.15 to 0.9 eV too low.", "With the Fermi level at the valence-band top, the formation energy is 10.74 eV at a charge of −4. By these runs that charge is never stable, and in a larger cell the defect may not keep it.", "At a charge of −2, where it isn't stable, the last carriers may be the band's own, which only so small a cell holds near the defect. An electron that might trap itself beside it wasn't sought. Only the nearest neighbours are listed, so longer bonds may be left out.", "The remaining notes are on the crystal's structure and ground state.", "At its size, the gap in r²SCAN is typically 20 to 40% too narrow, by our tests, and can be under half the real one."]}, "run_times": {"this_property": ["Our DFT code, r²SCAN single point (8 atoms, 75 k-points): 5 s on 4 vCPUs (AMD EPYC).", "Our DFT code, HSE06 single point with band energies (8 atoms, 5×5×5 k-mesh, bands at 2 k-points): 59 s on 16 vCPUs (AMD EPYC).", "Our DFT code, r²SCAN single point with band energies (8 atoms, 128 k-points, bands at 4 k-points): 10 s on 4 vCPUs (AMD EPYC).", "Our DFT code, r²SCAN DFPT Γ-point phonons, permittivity and Born charges with their ground state (8 atoms, 128 k-points, 432-point k-mesh for the density and further k-points of its own for the field's response): 75 s on 16 vCPUs (AMD EPYC).", "pydefect, finite-size charge corrections, 35 runs: 2 to 3 s each on 4 vCPUs (AMD EPYC), summing to 75 s.", "Its runs, timed or not, include those on the perfect crystal, and any on an element, but not those behind its hull of competing phases."]}}